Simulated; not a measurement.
{"formula": "Cs2HfI5Cl", "space_group": "I4mm", "property": "orbital make-up of the electronic states", "method": {"name": "r²SCAN+rVV10, with Löwdin's projections of the states", "program": "our DFT code", "known_error": "In our tests on 61 crystals, our DFT code and VASP agreed within 0.05 eV on a centre and 1 point on a share nine times in ten, but another choice of orbitals often changes a share by 10 to 60% of itself, and typically moves a centre by 0.1 eV, or by 0.3 for an early metal's d and 0.7 for a metal's p."}, "notes": ["Our DFT code projects the states on free atoms' orbitals, made orthogonal by Löwdin's method, and our own script averages over energy, so counts and shares are approximate.", "A shell's centre is the mean energy of the middle 80% of its filled states, over all its element's atoms, and its marks are the means around their 10% and 90% points. Its count includes its share of the bonds, so a formally empty shell has one too.", "Energies are from the valence-band top, and states are counted down to −17 eV. A shell may have gaps between its marks, so its centre is a mean and needn't be a level. Weight in a distant band can pull a mark far out, and the centre too.", "The shares of the highest filled and the lowest empty state are means over any states that are degenerate with them. Those within 0.3 eV can differ, since a flatter band nearby can outweigh that state.", "The rest of the states lies in shells that aren't named, such as most elements' outer s, or in no orbital, as between the atoms. Most metals' empty p shells aren't projected on, so their neighbours' counts and shares take in part of that weight.", "The empty d shell of Cs isn't projected on, so the other atoms' shares take in part of that weight.", "These states are calculated without spin–orbit coupling, which would split Cs 5p, Hf 5d and I 5p.", "The remaining notes are on the crystal's structure and ground state.", "The gap of a halide in r²SCAN+rVV10 is typically 25 to 35% too narrow, by our tests.", "With spin–orbit coupling a gap in r²SCAN+rVV10 is usually too narrow, so it needn't be nearer the real one than the gap without."], "values": {"filled_shells": {"Cs 5p": {"electrons_per_atom": 6.0, "centre_eV": -7.52, "lower_mark_eV": -7.6, "upper_mark_eV": -7.5}, "Hf 5d": {"electrons_per_atom": 2.6, "centre_eV": null, "lower_mark_eV": null, "upper_mark_eV": -1.6}, "I 5p": {"electrons_per_atom": 5.4, "centre_eV": -1.51, "lower_mark_eV": -2.9, "upper_mark_eV": -0.4}, "Cl 3p": {"electrons_per_atom": 5.4, "centre_eV": -3.03, "lower_mark_eV": -4.1, "upper_mark_eV": -1.4}}, "shares_within_0.3_eV_of_the_valence_band_top_percent": {"I 5p": 98, "Cl 3p": 1, "the rest": 1}, "shares_within_0.3_eV_of_the_conduction_band_bottom_percent": {"Hf 5d": 78, "I 5p": 13, "Cl 3p": 1, "the rest": 8}, "shares_of_the_highest_filled_state_percent": {"I 5p": 99, "the rest": 1}, "shares_of_the_lowest_empty_state_percent": {"Hf 5d": 81, "I 5p": 9, "the rest": 10}}, "structure": {"cell": {"a": 8.173, "c": 11.23}, "sites": [["Cs", "4b", 0, 0.5, 0], ["Hf", "2a", 0, 0, 0.2441], ["I", "2a", 0, 0, 0.4981], ["I", "8c", 0.2467, 0.2467, 0.25], ["Cl", "2a", 0, 0, 0.0293]], "relaxed_in": "r²SCAN+rVV10", "starting_structure": "a calculated one from the Alexandria database"}, "ground_state": {"method": "r²SCAN+rVV10", "program": "our DFT code", "energy_above_hull_meV_per_atom": 11, "magnetic_order": "none"}, "notes_on_the_results": {"notes": ["Part of Hf 5d lies far down, among the s bands, which pull its lower mark down to −10.0 eV, and can pull its centre too, which comes out at −3.14 eV, so neither is given as a value.", "The highest energy at which Cs 5p holds most of the states is −7.44 eV, and the next band begins 3.00 eV above that."]}, "run_times": {"this_property": ["Our DFT code, r²SCAN+rVV10 single point with density of states (9 atoms, 5×5×5 k-mesh, 10×10×10 k-mesh for the density of states): 81 s on 16 vCPUs (Intel Xeon)."]}}